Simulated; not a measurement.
{"material": "amorphous Ge₃₅Te₃₄S₃₁", "family": "selector and phase-change alloys", "design": {"base": "Ge", "second": "Te", "second_percent": 34, "third": "S", "third_percent": 31, "fourth": null, "fourth_percent": 0}, "nominal_atomic_percent": {"Ge": 35.0, "S": 31.0, "Te": 34.0}, "method": "One cell of this glass, which learned potentials quenched from the melt and DFT then relaxed. One cell's values scatter about the glass's. The melts were cooled under a load, which was chosen to bring six trial glasses near their measured densities. So fast a quench leaves more disorder than a real glass has, and the composition may really crystallise or unmix. VASP then calculated the cells in r²SCAN+rVV10 at one k-point, without spin. A learned potential proposes how the ions follow a strain or a field, and directions in which it slides are pinned. That can leave one cell's modulus a fifth too high. The moduli are Voigt's averages, an upper bound. Neighbours are counted within 0.4 Å of the sum of their covalent radii but not across four-membered rings, and their means are over the atoms. The mean bond length averages each kind of bond's median. The formation energy is from the elements' crystals and molecules, with no correction. The electrons' responses are plain r²SCAN's. The spectrum is of independent electrons on a finer mesh, with the empty bands raised by HSE06's shift. Tauc's line is fitted where α is 100,000 to 400,000 per cm. The index is at 1550 nm, from that spectrum alone. The index leaves out the defects' absorption, below the Tauc gap or under 0.25 eV in r²SCAN. A nearly gapless cell's index can be a fifth from the others'.", "check_against_measurements": {"summary": "Against measurements on chalcogenide films and glasses, this method's mean error, and its root-mean-square error in a change, were: density 3% low and 4% (32 cases, and 1 with no value); Young's modulus 14% low and 20% (32 cases); index 7% high and 11% (18 cases); dielectric constant κ 4% high and 24% (8 cases, and 2 with no value); Tauc gap 22% low and 29% (27 cases). Over amorphous materials of all sorts, they were 1% high and 2% for 50 bond lengths, and 1% high and 13% for 53 coordination numbers. Between like materials the Tauc gap did no better than predicting no change. There were too few cases to judge dielectric constant κ. No formation energy or thermal conductivity was compared.", "properties": {"density": {"bar": "met", "least_change_taken_as_resolved": "10%"}, "Young's modulus": {"bar": "missed, with an error in a change of 20%, against a bar of 13% and 44% for predicting no change", "least_change_taken_as_resolved": "22%"}, "refractive index": {"bar": "missed, with an error in a change of 11%, against a bar of 3.5% and 22% for predicting no change", "least_change_taken_as_resolved": "13%"}, "mean bond length": {"bar": "missed, with an error in a change of 2.7% among films, against a bar of 2% and 22% for predicting no change", "least_change_taken_as_resolved": "4%"}, "mean coordination number": {"bar": "missed, with an error in a change of 13% (15% among films), against a bar of 10% and 69% for predicting no change", "least_change_taken_as_resolved": "17%"}}, "failed": {"Tauc gap, between like materials": "an error in a change of 29%, against a bar of 9% and 24% for predicting no change"}}, "atoms_in_the_cell": {"Ge": 35, "S": 31, "Te": 34}, "density_g_per_cm3": 4.202, "youngs_modulus_gpa": 20.422, "mean_coordination": 2.72, "mean_bond_length_angstrom": 2.477, "formation_energy_ev_per_atom": -0.094, "static_dielectric_constant": 16.403, "refractive_index": 3.362, "bulk_modulus_gpa": 14.69, "shear_modulus_gpa": 8.051, "electronic_dielectric_constant": 10.22, "hse06_gap_between_levels_at_gamma_ev": 1.006, "failures": [], "structure_from_the_learned_potential": {"cubic_cell_side_angstrom": 14.482, "positions_angstrom": {"Ge": [[8.109, 12.643, 12.949], [5.37, 13.684, 8.054], [5.028, 7.565, 9.273], [11.275, 3.97, 9.057], [7.996, 14.446, 2.122], [12.674, 10.047, 13.858], [11.668, 12.146, 11.178], [4.764, 5.969, 6.041], [6.038, 2.963, 1.073], [2.266, 5.866, 0.36], [3.376, 10.461, 14.224], [6.352, 4.584, 10.286], [11.795, 10.922, 7.037], [3.629, 10.175, 7.357], [13.508, 2.599, 6.197], [11.063, 0.274, 7.251], [11.968, 7.513, 5.182], [2.726, 3.045, 1.33], [5.077, 1.391, 10.849], [4.816, 2.865, 7.763], [0.167, 1.948, 13.722], [9.431, 6.402, 3.131], [12.319, 0.581, 9.378], [11.748, 8.414, 1.898], [12.42, 3.943, 2.239], [14.454, 6.022, 13.687], [0.931, 13.036, 7.029], [5.039, 13.358, 13.41], [11.216, 1.521, 11.527], [4.108, 7.392, 1.114], [0.552, 9.385, 13.275], [7.022, 6.304, 3.362], [8.557, 12.271, 6.77], [1.064, 9.889, 3.787], [4.309, 8.295, 3.447]], "S": [[3.177, 8.704, 9.183], [1.696, 4.754, 2.281], [6.539, 0.169, 9.743], [9.645, 8.562, 2.626], [6.132, 11.802, 12.218], [6.086, 7.212, 7.342], [1.56, 1.235, 0.842], [9.798, 10.961, 8.081], [6.504, 11.823, 7.546], [8.85, 14.474, 7.04], [11.584, 9.703, 5.13], [4.455, 5.714, 10.406], [3.167, 7.095, 4.986], [5.041, 8.962, 14.252], [3.461, 4.065, 13.946], [10.197, 6.129, 5.209], [6.824, 3.663, 8.318], [6.273, 3.005, 11.874], [3.453, 4.433, 6.971], [4.404, 2.332, 2.559], [6.48, 8.361, 3.948], [3.741, 0.289, 12.276], [13.012, 7.116, 3.226], [3.539, 2.237, 9.512], [0.679, 7.5, 12.075], [1.728, 9.361, 0.807], [9.707, 2.989, 10.367], [6.18, 4.793, 4.767], [12.68, 10.401, 1.679], [3.999, 12.465, 0.665], [12.965, 12.881, 9.5]], "Te": [[10.886, 2.846, 6.486], [10.372, 13.645, 1.45], [0.389, 12.395, 3.12], [3.168, 12.576, 8.833], [11.038, 1.848, 3.421], [7.08, 8.608, 10.59], [0.862, 3.944, 12.067], [11.431, 9.582, 10.874], [7.145, 0.39, 14.075], [12.486, 13.132, 5.669], [10.432, 6.434, 8.783], [2.157, 11.008, 12.032], [3.618, 10.714, 3.7], [11.489, 7.678, 13.935], [2.127, 13.871, 4.718], [12.978, 12.718, 13.35], [7.846, 2.36, 3.066], [9.395, 13.349, 10.804], [10.173, 4.988, 1.108], [9.265, 11.325, 0.329], [13.316, 9.622, 8.769], [0.058, 4.788, 5.432], [0.108, 0.183, 11.881], [13.745, 1.188, 4.026], [0.043, 1.627, 8.362], [12.579, 3.985, 11.458], [8.406, 6.219, 10.91], [6.287, 5.811, 0.928], [6.525, 12.755, 3.453], [8.684, 11.372, 4.349], [0.982, 10.289, 6.551], [13.407, 6.649, 7.19], [12.274, 2.235, 0.139], [5.214, 0.928, 6.102]]}}, "structure_relaxed_by_dft": {"cubic_cell_side_angstrom": 14.599, "positions_angstrom": {"Ge": [[7.982, 12.605, 12.937], [5.512, 13.737, 8.078], [4.864, 7.49, 9.27], [11.115, 4.097, 9.235], [8.065, 14.513, 2.074], [12.74, 10.18, 13.964], [11.774, 12.252, 11.289], [4.84, 5.944, 6.02], [6.144, 3.081, 0.808], [2.415, 5.949, 0.382], [3.384, 10.531, 14.337], [6.2, 4.524, 10.302], [11.96, 10.999, 7.101], [3.652, 10.154, 7.285], [13.714, 2.705, 6.427], [11.232, 0.275, 7.369], [12.331, 7.611, 5.25], [2.912, 3.082, 1.278], [5.016, 1.325, 10.835], [4.853, 2.812, 7.736], [0.093, 1.901, 13.976], [9.649, 6.514, 3.296], [12.268, 0.747, 9.6], [11.925, 8.502, 1.944], [12.679, 3.957, 2.357], [14.59, 6.308, 14.197], [0.995, 13.246, 7.169], [4.942, 13.462, 13.418], [11.091, 1.686, 11.754], [4.299, 7.441, 1.171], [0.5, 9.55, 13.345], [7.212, 6.404, 3.462], [8.719, 12.371, 6.84], [1.067, 9.998, 3.801], [4.43, 8.358, 3.495]], "S": [[3.014, 8.61, 9.004], [1.93, 4.772, 2.317], [6.587, 0.155, 9.802], [9.855, 8.677, 2.794], [5.959, 11.905, 12.149], [6.095, 7.153, 7.441], [1.709, 1.274, 0.808], [9.929, 10.952, 8.084], [6.668, 11.889, 7.602], [9.001, 14.551, 7.218], [11.89, 9.802, 5.173], [4.268, 5.606, 10.345], [3.262, 7.179, 5.043], [5.141, 9.15, 14.526], [3.523, 4.14, 13.994], [10.558, 6.193, 5.33], [6.834, 3.647, 8.366], [6.148, 2.967, 11.898], [3.506, 4.347, 6.831], [4.66, 2.32, 2.401], [6.602, 8.44, 4.079], [3.644, 0.271, 12.261], [13.236, 7.185, 3.218], [3.515, 2.148, 9.429], [0.541, 7.556, 12.333], [1.672, 9.521, 0.768], [9.56, 3.108, 10.588], [6.286, 4.819, 4.733], [12.836, 10.488, 1.686], [3.908, 12.595, 0.583], [12.97, 13.141, 9.619]], "Te": [[11.037, 2.802, 6.388], [10.306, 13.534, 0.956], [0.402, 12.514, 3.168], [3.333, 12.572, 8.808], [11.372, 1.882, 3.655], [6.723, 8.558, 10.834], [0.425, 4.144, 12.531], [11.614, 9.681, 10.957], [7.098, 0.24, 14.111], [12.678, 13.237, 5.775], [9.746, 6.394, 8.778], [2.29, 10.945, 12.039], [3.658, 10.779, 3.652], [11.544, 7.76, 14.107], [2.171, 13.968, 4.762], [12.957, 12.803, 13.536], [8.372, 2.498, 2.354], [9.429, 13.355, 10.914], [10.407, 5.088, 1.258], [9.044, 11.209, 0.224], [13.529, 9.769, 8.825], [0.141, 4.783, 5.387], [0.015, 0.371, 11.955], [14.144, 1.21, 4.284], [14.505, 1.91, 8.767], [12.286, 4.239, 11.8], [8.198, 6.238, 11.057], [6.523, 5.982, 0.959], [6.581, 12.835, 3.485], [8.848, 11.615, 4.375], [1.006, 10.538, 6.57], [13.949, 6.823, 7.12], [12.402, 1.856, 0.585], [5.369, 0.866, 6.105]]}}, "run_times": ["melt and quench on a learned NEP in LAMMPS, and an anneal on PET-MAD-S 1.6, 6 runs (100 atoms): 756 to 800 s each on 4 vCPUs (Intel Xeon).", "r²SCAN+rVV10 relaxation in VASP, 6 runs (100 atoms): 705 to 1,652 s each on 16 vCPUs (AMD EPYC, Intel Xeon).", "r²SCAN response to a field in VASP, 4 runs (100 atoms): 1,517 to 3,431 s each on 16 vCPUs (AMD EPYC, Intel Xeon).", "r²SCAN+rVV10 force constants in VASP, 4 runs (100 atoms): 525 to 954 s each on 16 vCPUs (AMD EPYC, Intel Xeon).", "r²SCAN+rVV10 elastic constants in VASP, 6 runs (100 atoms): 1,012 to 1,820 s each on 16 vCPUs (AMD EPYC, Intel Xeon).", "HSE06 levels in VASP, 4 runs (100 atoms): 171 to 262 s each on 16 vCPUs (AMD EPYC, Intel Xeon).", "r²SCAN optical spectrum in VASP, 4 runs (100 atoms): 517 to 799 s each on 16 vCPUs (AMD EPYC, Intel Xeon)."]}